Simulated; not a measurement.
{"formula": "TiC", "space_group": "Fm-3m", "property": "the elastic constants, and the bulk, shear and Young's moduli", "method": {"name": "small strains, starting from the crystal as relaxed in vdW-DF2", "program": "VASP 6.6.1", "run_in": "vdW-DF2", "as_run": ["VASP strained the relaxed crystal, in vdW-DF2."], "in_general": "The cell is strained slightly along each independent direction, its atoms are relaxed, and the elastic constants are read from the stresses, in the ground state's own method and magnetic order. The moduli are Hill's means for a dense polycrystal at 0 K. They say how a perfect crystal gives at first, and nothing of when it yields or breaks. Our DFT code, VASP or ABINIT gives the forces and stresses, and our own scripts fit the constants to them. Outside our DFT code they also relax the atoms, and they correct VASP's stress for its cutoff."}, "notes": ["VASP strained the relaxed crystal, in vdW-DF2."], "values": {"bulk_modulus_in_GPa": 223, "shear_modulus_in_GPa": 163, "Young's_modulus_in_GPa": 393}, "structure": {"cell": {"a": 4.406}, "sites": [["Ti", "4a", 0, 0, 0], ["C", "4b", 0.5, 0.5, 0.5]], "relaxed_in": "vdW-DF2", "starting_structure": "a measured one from the Crystallography Open Database"}, "notes_on_the_results": {"notes": ["Elastic constants in GPa (atoms relaxed under strains of about 2%): C₁₁ = 440, C₁₂ = 114, C₄₄ = 163.", "A polycrystal, by Hill's mean: bulk modulus 223 GPa, shear modulus 163 GPa, Young's modulus 393 GPa, Poisson's ratio 0.21."]}, "run_times": {"this_calculation": ["The learned potential PET-OMat, finite-difference Hessian to precondition DFT's relaxation, 2 runs (2 atoms): 1 s each on 4 vCPUs (AMD EPYC).", "VASP, vdW-DF2 relaxation in a fixed cell for the elastic constants, 2 runs (2 atoms, 26×26×26 k-mesh, 1 step): 1.8 to 2.4 min each on 16 vCPUs (AMD EPYC).", "Together these used 67 vCPU-minutes."]}}